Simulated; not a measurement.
{"formula": "Li4PaSe4", "space_group": "C2/m", "property": "relaxed structure and formation energy", "method": {"name": "r²SCAN", "program": "dft", "known_error": "On compounds of Pa to Cm in our tests, with or without rVV10, it missed over 50 measured formation enthalpies by 0.07 to 0.08 eV per atom and 147 volumes by 2.2% on average. Its competing phases and elements may have used any of our builds. Put on one zero, their energies agreed within 0.13 meV per atom in nine of ten, but about one magnetic run in fifty ended in another state."}, "notes": ["A learned potential took the relaxation's first steps, and DFT finished it. No distortion of lower symmetry was looked for, except any that an order of spins or orbitals brings, so the crystal may be unstable against one.", "The values with spin–orbit coupling rest on a further run, with no atom moved and the spins started along c. All the others leave it out. With Pa to Cm we haven't tested the coupling's effect on the formation energy against measurement, and it can differ much between functionals and between programs.", "The hull is built from a list of measured and predicted phases of these elements, in the same method. Most of those were relaxed by a learned potential and then loosely by DFT, which in a few left the potential's cell as it was.", "In our tests the cohesive energies of Th to Cm missed by up to 1 eV per atom.", "A label such as Li1 counts that element's sites, in the structure's order.", "The formation energy is relative to bcc Li, tetragonal Pa and trigonal Se.", "Our list of phases has no other structure of this formula, so none was compared.", "Few compounds of Pa have been made, so a missing competing phase is likelier than usual.", "A partly filled 5f shell has several states in r²SCAN, and a calculation can end in one that is up to 0.1 eV per atom above the lowest, with another gap and another ranking of the magnetic orders. An order of the 5f electrons can distort a crystal far more here than it really does: in our tests it strained a cubic one by 3.5%.", "The moments on protactinium are the spins alone, without the orbital moment, which opposes the spin and is usually as large or larger. The real moments on protactinium, and their order, may be quite different, or they may vanish.", "Protactinium has no stable isotope, so this crystal is radioactive.", "Its gap is called direct or indirect in the zone of the magnetic cell, which is twice as large as the crystal's primitive cell and folds its bands. r²SCAN puts the filled 5f levels of protactinium too high and the empty ones too low, so the real gap may be much wider than r²SCAN's.", "With spin–orbit coupling a gap in r²SCAN is usually too narrow, so it needn't be nearer the real one than the gap without.", "r²SCAN can choose the wrong magnetic order, or give one to a crystal that really has none."], "caution": "Some of these results are doubtful; see the notes after them.", "values": {"formation_energy_eV_per_atom": -1.509, "energy_above_hull_meV_per_atom": 8, "cohesive_energy_eV_per_atom": 4.04, "band_gap_eV": 0.89, "gap_is_direct": true, "least_direct_gap_eV": 0.89, "density_g_per_cm3": 4.11, "volume_Å3_per_atom": 25.79, "magnetic_order": "antiferromagnetic", "kind_of_order_is_decided_in_this_method": true, "net_moment_μB_per_formula_unit": 0.0, "formation_energy_with_spin_orbit_eV_per_atom": -1.507, "band_gap_with_spin_orbit_eV": 0.75, "dimensions_of_bonding": 3, "is_polar": false, "nearest_neighbours_Å": {"Li–Se": 2.55, "Pa–Se": 2.85}, "neighbours": {"Li1": "4 Se (1 at 2.57, 2 at 2.61 and 1 at 2.69 Å) [LiSe₄, with angles of 99, 102, 108 and 121°]", "Li2": "4 Se (1 at 2.55, 1 at 2.60 and 2 at 2.65 Å) [LiSe₄ tetrahedron, angles 101 to 134°]", "Pa": "6 Se (2 at 2.85 and 4 at 2.88 Å) [PaSe₆ octahedron, angles 86 to 94°]", "Se1": "5 Li (1 at 2.55, 2 at 2.61 and 2 at 2.65 Å) and 1 Pa at 2.85 Å", "Se2": "3 Li (1 at 2.57, 1 at 2.60 and 1 at 2.69 Å) and 2 Pa at 2.88 Å"}, "shortest_distances_of_other_pairs_Å": {"Li–Li": 3.11, "Li–Pa": 3.68}, "lowest_mixture_of_other_formulas": [{"formula": "Li2PaSe3", "space_group": "Fddd", "share_of_atoms": 0.667, "formation_energy_eV_per_atom": -1.561, "structure_is_by_analogy": true}, {"formula": "Li2Se", "space_group": "Fm-3m", "share_of_atoms": 0.333, "formation_energy_eV_per_atom": -1.429, "structure_is_from": "the Materials Project"}], "energy_above_that_mixture_meV_per_atom": 8}, "structure": {"cell": {"a": 19.572, "b": 4.225, "c": 6.893, "beta": 125.46}, "sites": [["Li", "4i", 0.0925, -0.5, 0.5427], ["Li", "4i", 0.3112, 0, 0.6908], ["Pa", "2a", 0, 0, 0], ["Se", "4i", 0.1523, 0, 0.4665], ["Se", "4i", 0.4364, 0, 0.1382]], "relaxed_in": "r²SCAN", "before_relaxation": {"source": "a calculated one from the Alexandria database", "space_group": "C2/m", "cell": {"a": 13.304, "b": 4.057, "c": 9.852, "beta": 125.43}, "sites": [["Li", "4i", 0.2072, 0, 0.8203], ["Li", "4i", 0.3482, 0, 0.6252], ["Pa", "2a", 0, 0, 0], ["Se", "4i", 0.2364, 0, 0.3069], ["Se", "4i", 0.4195, 0, 0.1253]]}}, "notes_on_the_results": {"notes": ["The crystal's relaxation moved far from the starting structure.", "Through its 4 Se, Li1 shares edges with 2 Li and 2 Pa, and corners with 8 Li (Li–Se–Li 108 to 170°) and 2 Pa. Through its 4 Se, Li2 shares edges with 3 Li and 2 Pa, and corners with 8 Li (Li–Se–Li 105 to 170°) and 1 Pa. Through its 6 Se, Pa shares edges with 8 Li and 2 Pa, and corners with 6 Li."]}, "run_times": {"relaxation_and_ground_state": ["The learned potential PET-MAD, first guess at the structure, which DFT may not use (9 atoms): 15 s on 4 vCPUs (AMD EPYC).", "r²SCAN single point, 2 runs (9 atoms): 18 s (48 k-points, spin-polarised) and 21 s (180 k-points, light settings) on 4 vCPUs (Intel Xeon).", "r²SCAN single point, 9 runs (spin-polarised): from 7 s (18 atoms, 80 k-points, light settings) to 60 s (18 atoms, 100 k-points) on 16 vCPUs, summing to 3.7 min.", "r²SCAN relaxation (9 atoms, 200 k-points, spin-polarised, 8 steps): 3.8 min on 16 vCPUs (Intel Xeon).", "r²SCAN single point, 13 runs (spin-polarised): from 7 s (9 atoms, 192 k-points, light settings) to 96 s (18 atoms, 96 k-points, light settings) on 16 vCPUs, summing to 7.7 min.", "r²SCAN relaxation, 4 runs (18 atoms, 48 k-points, spin-polarised): from 11 s to 45 s (both of those: 2 steps) on 16 vCPUs, summing to 1.8 min.", "r²SCAN single point with band energies, 3 runs (18 atoms, spin-polarised): from 8 s (3×3×3 k-mesh, bands at 12 k-points) to 1.7 min (100 k-points, bands at 191 k-points) on 16 vCPUs, summing to 2.9 min.", "r²SCAN+SOC single point with band energies, 2 runs (18 atoms, 3×3×3 k-mesh): 61 s (bands at 12 k-points) and 65 s (with a search for the band edges over many further k-points) on 16 vCPUs (Intel Xeon).", "Together these used 5.9 vCPU-hours."]}}